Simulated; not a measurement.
{"formula": "Ba2Pt4AgGe3", "space_group": "P-4m2", "property": "relaxed structure and formation energy", "method": {"name": "r²SCAN", "program": "our DFT code", "known_error": "On alloys and other crystals with few anions or none in our tests, it missed measured formation enthalpies by 0.05 eV per atom and volumes by 1.5% on average. Its competing phases and elements may have used any of our builds. Put on one zero, their energies agreed within 0.13 meV per atom in nine of ten, but about one magnetic run in fifty ended in another state."}, "notes": ["A learned potential took the relaxation's first steps, and DFT finished it. No distortion of lower symmetry was looked for, except any that an order of spins or orbitals brings, so the crystal may be unstable against one.", "The values with spin–orbit coupling rest on a further run, with no atom moved. All the others leave it out. In our tests on six compounds, our DFT code and VASP differed by 0.01 eV per atom on average in the coupling's effect on the formation energy.", "The hull is built from a list of measured and predicted phases of these elements, in the same method. Most of those were relaxed by a learned potential and then loosely by DFT, which in a few left the potential's cell as it was.", "In our tests the cohesive energies of 22 transition metals missed by 0.4 eV per atom on average, and a compound carries its elements' errors in proportion.", "The states at the Fermi level are averaged over about 0.1 eV.", "A label such as Pt1 counts that element's sites, in the structure's order.", "The formation energy is relative to bcc Ba, fcc Pt, fcc Ag and diamond Ge.", "Our list of phases has no other structure of this formula, so none was compared."], "structure": {"cell": {"a": 4.54, "c": 10.314}, "sites": [["Ba", "2g", 0, 0.5, 0.2531], ["Pt", "1a", 0, 0, 0], ["Pt", "1b", 0.5, 0.5, 0], ["Pt", "2g", 0, 0.5, 0.6406], ["Ag", "1c", 0.5, 0.5, 0.5], ["Ge", "1d", 0, 0, 0.5], ["Ge", "2g", 0, 0.5, 0.8846]], "relaxed_in": "r²SCAN", "before_relaxation": {"source": "a calculated one from the Alexandria database", "space_group": "P-4m2", "cell": {"a": 4.57, "c": 10.471}, "sites": [["Ba", "2g", 0, 0.5, 0.2525], ["Pt", "1a", 0, 0, 0], ["Pt", "1b", 0.5, 0.5, 0], ["Pt", "2g", 0, 0.5, 0.642], ["Ag", "1c", 0.5, 0.5, 0.5], ["Ge", "1d", 0, 0, 0.5], ["Ge", "2g", 0, 0.5, 0.8851]]}}, "values": {"formation_energy_eV_per_atom": -0.7, "energy_above_hull_meV_per_atom": 71, "cohesive_energy_eV_per_atom": 4.83, "band_gap_eV": 0.0, "states_at_fermi_level_per_eV_per_atom": 0.5, "unenhanced_sommerfeld_coefficient_mJ_per_K2_per_mol_of_atoms": 1.18, "density_g_per_cm3": 10.78, "volume_Å3_per_atom": 21.26, "magnetic_order": "none", "formation_energy_with_spin_orbit_eV_per_atom": -0.67, "band_gap_with_spin_orbit_eV": 0.0, "states_at_fermi_level_with_spin_orbit_per_eV_per_atom": 0.53, "dimensions_of_bonding": 3, "is_polar": false, "nearest_neighbours_Å": {"Pt–Ge": 2.52, "Pt–Ag": 2.69, "Ba–Pt": 3.39}, "neighbours": {"Ba": "8 Pt (4 at 3.39 and 4 at 3.46 Å), 2 Ag at 3.41 Å and 6 Ge (2 at 3.41 and 4 at 3.51 Å) [1 more Ge at 3.80 Å]", "Pt1 and Pt2": "4 Ge at 2.56 Å, 4 Pt at 3.21 Å and 4 Ba at 3.46 Å", "Pt3": "3 Ge (1 at 2.52 and 2 at 2.69 Å), 2 Ag at 2.69 Å and 4 Ba at 3.39 Å", "Ag": "4 Pt at 2.69 Å, 4 Ge at 3.21 Å and 4 Ba at 3.41 Å [distorted cuboctahedron]", "Ge1": "4 Pt at 2.69 Å, 4 Ag at 3.21 Å and 4 Ba at 3.41 Å [distorted cuboctahedron]", "Ge2": "5 Pt (1 at 2.52 and 4 at 2.56 Å) and 4 Ba at 3.51 Å [1 more Ba at 3.80 Å]"}, "shortest_distances_of_other_pairs_Å": {"Ge–Ge": 4.0}, "lowest_mixture_of_other_formulas": [{"formula": "BaPt2Ge2", "space_group": "C2/c", "share_of_atoms": 0.5, "formation_energy_eV_per_atom": -0.85, "structure_is_from": "OQMD"}, {"formula": "BaPt3Ge", "space_group": "P4mm", "share_of_atoms": 0.25, "formation_energy_eV_per_atom": -0.77, "structure_is_from": "our own calculations"}, {"formula": "BaPtGe", "space_group": "P2_13", "share_of_atoms": 0.15, "formation_energy_eV_per_atom": -1.021, "structure_is_from": "the Materials Project"}, {"formula": "Ag", "share_of_atoms": 0.1}], "energy_above_that_mixture_meV_per_atom": 71}, "notes_on_the_results": {"notes": ["No lower state came from starting with parallel or opposed spins."]}, "run_times": {"relaxation_and_ground_state": ["The learned potential PET-MAD, first guess at the structure, which DFT may not use (10 atoms): 9 s on 4 vCPUs (Intel Xeon).", "Our DFT code, r²SCAN single point, 11 runs: from 11 s (10 atoms, 144 k-points, light settings) to 63 s (20 atoms, 72 k-points, spin-polarised, light settings) on 4 vCPUs, summing to 4.8 min.", "Our DFT code, r²SCAN single point (20 atoms, 72 k-points, spin-polarised, light settings): 39 s on 16 vCPUs (AMD EPYC).", "Our DFT code, r²SCAN relaxation (10 atoms, 192 k-points, 5 steps): 12 s on 16 vCPUs (AMD EPYC).", "Our DFT code, r²SCAN single point with band energies (10 atoms, 216 k-points, bands at 121 k-points): 19 s on 16 vCPUs (AMD EPYC).", "Our DFT code, r²SCAN single point with density of states (10 atoms, 147 k-points, 1,176-point k-mesh for the density of states): 17 s on 16 vCPUs (AMD EPYC).", "Our DFT code, r²SCAN+SOC single point with density of states (10 atoms, 147 k-points, 1,176-point k-mesh for the density of states): 63 s on 16 vCPUs (AMD EPYC).", "Together these used 60 vCPU-minutes."]}}